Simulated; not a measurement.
{"material": "amorphous SiO₂/largely crystalline HfO₂ with an oxide layer of 50% La and 50% Lu, at 10.9×10¹⁴ cations/cm²", "family": "thinner and thicker dipole layers between amorphous silica and largely crystalline hafnia", "design": {"dopant": "La", "codopant": "Lu", "share": 50, "cations": 12}, "added_cations_1e14_per_cm2": {"La": 5.44, "Lu": 5.44}, "method": "Learned potentials made this structure. NEP89 quenched the two films, and PET-MAD relaxed them, and then, with every mass set to 25 u, melted the middle of the stack at 5000 K, held it at 3200 K for 4.5 ps, cooled it to 1400 K in 9 ps and then to 100 K, and relaxed it. r²SCAN at 500 eV (PAW, Γ point, dipole correction) then relaxed it for up to 12 steps, towards 0.12 eV/Å. Atoms tagged 0 stayed where the potentials put them, and those tagged 2 moved as one body. The undoped stacks' and crystalline oxides' values were calculated beforehand in the DFT code, with the same PAW files. A threshold shift is the vacuum step of a blank, which is the same stack with a layer of HfO₂, less this stack's. The blank's layer has as many cations as this one. What HSE06 adds to the blank is taken from a blank with eight. No cell was tested for whether bonds still join the silica to the hafnia.", "check_against_measurements": "At this dose the method failed its check. With La, Al and Y, mean shifts from the blank were 0.37 V off, where predicting no shift gives 0.29, though the three came out in the measured order. From the stack with no layer, which wasn't the check's zero, they were 0.20 V off. The measured values were interpolated or scaled from other doses, and the other elements and quantities are unchecked at this one. Measured with La alone, in other stacks: −55 mV for each 10¹⁴/cm² (Suarez-Segovia et al., IEEE Electron Device Letters), and −0.35 V from a cap of unknown dose (Sato et al., VLSI Symposium 2008). No measured shift was compared for Lu.", "limits": "There is no silicon channel, gate metal or fixed charge, and the layer was put at the interface by hand. The potentials have no explicit long-range electrostatics. PET-MAD's energies favour large dipoles more than r²SCAN's do, so it probably exaggerates differences between layers. The slab's free faces can set its gap. The melt's height is fixed by an assumed volume for each oxide, which the added thickness mostly repeats.", "note": "This is one small glass. Its step scatters from glass to glass by 0.6 to 1.2 V, depending on the layer, so only the mean of many is a prediction. A state's shares are as the DFT code divides it among the atoms, and another division would give other shares.", "zero_of_the_shifts": "The blank only adds HfO₂ to HfO₂, which should shift nothing, yet its vacuum step lies 0.41 ± 0.05 V from that of the stack with no layer, for an unknown cause. So the zero of these shifts is unsure by about that much, and those from the blank were mostly more negative than the measured ones.", "threshold_shift_of_all_cells_V": {"mean": -0.626, "standard_error": 0.07, "cells": 127, "mean_from_the_stack_with_no_layer": -0.213}, "r2SCAN": {"vacuum_step_hafnia_less_silica_eV": -2.2, "slab_gap_eV": 3.755, "highest_filled_state_shares": {"O": 0.87, "Si": 0.0, "Hf": 0.0, "Lu": 0.06, "La": 0.06}, "lowest_empty_state_shares": {"O": 0.39, "Si": 0.0, "Hf": 0.61, "Lu": 0.0, "La": 0.0}, "threshold_shift_V": 0.544, "largest_force_left_eV_per_angstrom": 0.091, "dopants": {"La": {"effective_coordination_number": 5.08, "oxygen_bond_angstrom": 2.402, "share_of_its_oxygens_on_Si": 0.35, "share_of_its_oxygens_on_Hf": 0.38}, "Lu": {"effective_coordination_number": 5.05, "oxygen_bond_angstrom": 2.18, "share_of_its_oxygens_on_Si": 0.42, "share_of_its_oxygens_on_Hf": 0.33}}, "Si_O_Si_bridges": 42, "oxygens_on_one_Si": 12, "O_O_bonds": 0}, "structure_from_the_learned_potentials": {"cell_angstrom": [10.5, 10.5, 31.0], "elements": "O O O O O O O O Si O Si O O O Si O Si O O Si O Si O O Si Si Si O O O Si O O O Si O Si O O O Si O O O O O O O O Si Si Si Si O Si O O O O Si O O Si O Si O Si O O O Si Si Hf O O Hf Hf O O O O Hf O O O O O Hf O Hf O O O O Hf O O Hf O Hf O Hf O O O O O O Hf O O O O Hf Hf Hf O Hf O O Hf O O O Hf O Hf O O O Hf Hf O O Hf O Hf O O O Hf O Hf O O O O O O Lu O La Lu O O O La O O O O La O O O Lu Lu Lu O La O La La Lu", "tags": "001010101101101100101000000111100101010101101000101000101111001110101011212122221212212111121121211212122211222212112122112122122122112111121211111111111111111111111111111111", "positions_angstrom": [[5.346, 7.885, 5.752], [6.791, 5.822, 6.152], [8.81, 9.294, 9.533], [0.037, 2.566, 6.968], [8.906, 6.992, 10.637], [3.437, 4.273, 8.386], [8.486, 5.43, 12.794], [1.665, 0.792, 5.999], [4.558, 6.133, 12.721], [7.653, 0.789, 10.754], [1.586, 2.216, 6.762], [7.368, 4.801, 10.304], [9.74, 0.344, 12.297], [2.336, 8.826, 7.498], [8.547, 0.385, 9.462], [1.72, 3.518, 10.089], [7.77, 0.373, 6.6], [4.191, 5.452, 6.128], [6.405, 3.639, 12.422], [1.474, 7.513, 7.974], [4.058, 10.452, 11.861], [8.383, 5.905, 6.422], [7.542, 0.557, 8.196], [5.347, 9.317, 7.948], [9.937, 8.491, 6.212], [5.214, 8.133, 9.063], [2.143, 9.734, 6.137], [0.968, 5.09, 12.056], [1.787, 7.889, 11.993], [3.919, 8.288, 10.028], [0.147, 1.283, 11.282], [5.153, 6.782, 8.147], [8.458, 3.424, 8.287], [4.008, 2.284, 12.859], [2.932, 2.97, 9.201], [1.755, 1.118, 11.515], [5.375, 6.476, 6.55], [7.945, 8.942, 12.034], [8.534, 5.994, 8.047], [3.622, 6.146, 11.39], [9.028, 3.075, 6.789], [5.782, 2.784, 14.84], [9.97, 4.757, 9.892], [8.937, 9.77, 6.301], [9.371, 2.257, 18.865], [9.098, 7.178, 5.675], [3.725, 9.862, 5.696], [1.899, 6.135, 7.195], [10.054, 1.006, 9.745], [8.52, 4.809, 9.157], [8.022, 8.262, 10.485], [2.922, 4.879, 6.956], [5.168, 9.394, 6.319], [10.449, 7.977, 7.666], [8.113, 0.094, 12.144], [0.84, 8.941, 5.432], [6.504, 8.088, 10.0], [10.246, 2.8, 11.645], [4.392, 4.771, 13.604], [0.488, 4.066, 10.942], [6.382, 10.398, 5.886], [2.355, 1.893, 8.148], [2.753, 7.406, 10.766], [3.889, 2.17, 10.229], [5.159, 3.319, 13.446], [8.192, 1.866, 6.092], [3.412, 1.372, 11.586], [2.261, 3.598, 6.164], [1.688, 7.146, 9.545], [8.988, 4.465, 5.937], [8.301, 2.201, 17.619], [7.204, 4.978, 11.92], [3.721, 2.45, 25.142], [2.909, 3.396, 16.887], [2.432, 4.203, 25.512], [5.443, 7.648, 19.784], [1.056, 4.201, 24.042], [10.433, 9.452, 23.746], [7.713, 5.945, 23.552], [7.708, 9.446, 23.551], [5.123, 4.68, 18.282], [3.718, 9.45, 25.143], [10.299, 7.309, 14.288], [5.186, 5.95, 23.745], [4.872, 7.7, 25.563], [6.56, 4.188, 21.955], [2.459, 9.45, 23.56], [5.204, 4.203, 20.326], [9.383, 9.432, 19.71], [0.003, 4.289, 19.755], [0.908, 0.586, 17.94], [7.677, 7.698, 25.504], [6.427, 2.406, 20.016], [4.104, 7.869, 18.155], [1.055, 7.702, 24.044], [6.616, 7.711, 21.77], [2.427, 0.7, 25.514], [2.562, 9.57, 21.517], [9.176, 7.683, 21.516], [3.723, 5.95, 25.14], [9.04, 0.851, 21.264], [6.307, 4.201, 24.037], [6.572, 0.639, 21.934], [10.118, 7.702, 25.567], [4.874, 4.2, 25.565], [2.429, 7.703, 25.516], [4.249, 9.065, 20.704], [1.168, 2.578, 19.841], [8.966, 9.45, 25.135], [2.463, 5.954, 23.559], [10.436, 2.452, 23.746], [5.182, 9.452, 23.747], [1.338, 5.866, 19.839], [8.968, 2.451, 25.136], [5.157, 0.662, 20.279], [0.11, 0.64, 19.84], [4.869, 0.701, 25.567], [2.566, 2.501, 21.372], [7.676, 0.702, 25.5], [10.116, 0.701, 25.564], [0.058, 7.749, 19.879], [0.546, 7.754, 17.92], [7.679, 4.203, 25.513], [4.063, 6.148, 20.299], [6.299, 0.702, 24.035], [7.71, 2.459, 23.552], [7.956, 9.461, 21.302], [10.439, 5.953, 23.751], [10.121, 4.199, 25.566], [3.746, 4.151, 21.777], [1.053, 0.701, 24.042], [8.968, 5.949, 25.138], [6.577, 9.617, 19.807], [1.197, 4.223, 21.847], [6.302, 7.702, 24.034], [1.542, 7.683, 21.818], [2.508, 5.807, 21.51], [9.195, 6.043, 19.506], [3.715, 0.816, 21.682], [2.461, 2.448, 23.56], [8.008, 5.999, 21.421], [5.184, 2.452, 23.747], [7.808, 2.424, 21.465], [9.008, 4.074, 21.148], [6.656, 7.602, 18.158], [6.151, 6.229, 12.32], [3.961, 2.565, 19.83], [9.049, 2.028, 16.156], [2.034, 6.387, 15.877], [6.198, 9.576, 17.429], [6.606, 5.806, 20.033], [4.683, 9.85, 13.906], [7.215, 1.075, 15.244], [7.117, 0.553, 13.276], [1.211, 0.728, 21.758], [7.288, 0.924, 17.566], [4.937, 2.48, 17.244], [7.11, 9.246, 15.434], [4.228, 7.412, 13.663], [8.359, 6.221, 16.199], [5.187, 0.413, 15.876], [0.864, 2.5, 16.819], [2.644, 9.399, 15.129], [0.267, 4.565, 17.717], [7.404, 3.522, 17.575], [2.066, 7.658, 14.198], [7.392, 5.624, 17.985], [10.274, 6.702, 12.154], [1.441, 9.424, 19.864], [7.798, 7.327, 14.365], [4.503, 0.28, 18.422], [2.506, 9.404, 17.488], [3.022, 5.637, 17.785], [10.461, 6.399, 16.438]]}, "structure_after_r2SCAN": {"cell_angstrom": [10.5, 10.5, 31.0], "elements": "O O O O O O O O Si O Si O O O Si O Si O O Si O Si O O Si Si Si O O O Si O O O Si O Si O O O Si O O O O O O O O Si Si Si Si O Si O O O O Si O O Si O Si O Si O O O Si Si Hf O O Hf Hf O O O O Hf O O O O O Hf O Hf O O O O Hf O O Hf O Hf O Hf O O O O O O Hf O O O O Hf Hf Hf O Hf O O Hf O O O Hf O Hf O O O Hf Hf O O Hf O Hf O O O Hf O Hf O O O O O O Lu O La Lu O O O La O O O O La O O O Lu Lu Lu O La O La La Lu", "tags": "001010101101101100101000000111100101010101101000101000101111001110101011212122221212212111121121211212122211222212112122112122122122112111121211111111111111111111111111111111", "positions_angstrom": [[5.346, 7.885, 5.752], [6.791, 5.822, 6.152], [8.805, 9.32, 9.542], [0.037, 2.566, 6.968], [8.844, 7.02, 10.641], [3.437, 4.273, 8.386], [8.424, 5.419, 12.769], [1.665, 0.792, 5.999], [4.494, 6.164, 12.69], [7.675, 0.86, 10.722], [1.586, 2.216, 6.762], [7.339, 4.817, 10.276], [9.743, 0.35, 12.273], [2.336, 8.826, 7.498], [8.562, 0.411, 9.442], [1.694, 3.509, 10.066], [7.77, 0.373, 6.6], [4.191, 5.452, 6.128], [6.308, 3.661, 12.35], [1.474, 7.513, 7.974], [4.065, 10.459, 11.817], [8.383, 5.905, 6.422], [7.542, 0.557, 8.196], [5.347, 9.317, 7.948], [9.937, 8.491, 6.212], [5.214, 8.133, 9.063], [2.143, 9.734, 6.137], [0.97, 5.042, 12.097], [1.74, 7.903, 11.949], [3.892, 8.299, 9.994], [0.154, 1.279, 11.249], [5.153, 6.782, 8.147], [8.458, 3.424, 8.287], [3.953, 2.283, 12.858], [2.932, 2.97, 9.201], [1.754, 1.118, 11.499], [5.375, 6.476, 6.55], [7.89, 9.016, 12.022], [8.534, 5.994, 8.047], [3.582, 6.163, 11.35], [9.028, 3.075, 6.789], [5.719, 2.893, 14.8], [9.947, 4.787, 9.952], [8.937, 9.77, 6.301], [9.124, 2.443, 18.847], [9.098, 7.178, 5.675], [3.725, 9.862, 5.696], [1.899, 6.135, 7.195], [10.076, 1.017, 9.712], [8.52, 4.809, 9.157], [7.994, 8.309, 10.487], [2.922, 4.879, 6.956], [5.168, 9.394, 6.319], [10.449, 7.977, 7.666], [8.11, 0.162, 12.112], [0.84, 8.941, 5.432], [6.479, 8.122, 10.024], [10.24, 2.784, 11.648], [4.295, 4.796, 13.547], [0.489, 4.049, 10.953], [6.382, 10.398, 5.886], [2.355, 1.893, 8.148], [2.726, 7.427, 10.737], [3.897, 2.194, 10.232], [5.082, 3.363, 13.394], [8.192, 1.866, 6.092], [3.405, 1.374, 11.562], [2.261, 3.598, 6.164], [1.662, 7.132, 9.536], [8.988, 4.465, 5.937], [8.118, 2.37, 17.56], [7.14, 4.994, 11.888], [3.43, 2.562, 25.046], [2.75, 3.482, 16.764], [2.14, 4.315, 25.416], [5.143, 7.766, 19.689], [0.764, 4.313, 23.946], [10.142, 9.564, 23.649], [7.422, 6.057, 23.455], [7.416, 9.558, 23.455], [4.898, 4.802, 18.216], [3.426, 9.562, 25.046], [10.182, 7.355, 14.205], [4.895, 6.062, 23.648], [4.58, 7.812, 25.467], [6.273, 4.294, 21.863], [2.168, 9.562, 23.463], [4.933, 4.321, 20.256], [9.122, 9.546, 19.624], [-0.264, 4.377, 19.664], [0.639, 0.722, 17.842], [7.386, 7.81, 25.407], [6.165, 2.516, 19.909], [3.727, 7.913, 18.164], [0.763, 7.814, 23.948], [6.336, 7.828, 21.7], [2.135, 0.812, 25.417], [2.286, 9.683, 21.421], [8.896, 7.797, 21.42], [3.432, 6.062, 25.044], [8.758, 0.963, 21.163], [6.015, 4.313, 23.941], [6.287, 0.757, 21.84], [9.827, 7.814, 25.471], [4.582, 4.312, 25.468], [2.138, 7.815, 25.419], [3.992, 9.195, 20.637], [0.921, 2.686, 19.768], [8.675, 9.562, 25.038], [2.172, 6.066, 23.462], [10.144, 2.564, 23.65], [4.891, 9.564, 23.651], [1.076, 5.971, 19.756], [8.676, 2.563, 25.039], [4.885, 0.77, 20.196], [-0.148, 0.756, 19.736], [4.578, 0.813, 25.47], [2.297, 2.609, 21.281], [7.385, 0.814, 25.404], [9.825, 0.813, 25.468], [-0.206, 7.863, 19.783], [0.266, 7.87, 17.836], [7.388, 4.315, 25.416], [3.82, 6.246, 20.275], [6.008, 0.814, 23.938], [7.418, 2.571, 23.455], [7.689, 9.576, 21.206], [10.147, 6.065, 23.655], [9.829, 4.311, 25.47], [3.456, 4.256, 21.695], [0.761, 0.813, 23.946], [8.676, 6.061, 25.041], [6.329, 9.716, 19.714], [0.909, 4.34, 21.764], [6.01, 7.814, 23.938], [1.255, 7.798, 21.727], [2.225, 5.918, 21.42], [8.936, 6.143, 19.409], [3.43, 0.925, 21.588], [2.17, 2.56, 23.464], [7.74, 6.114, 21.33], [4.892, 2.564, 23.65], [7.539, 2.538, 21.356], [8.731, 4.192, 21.075], [6.307, 7.715, 18.035], [6.094, 6.254, 12.305], [3.706, 2.671, 19.752], [8.891, 2.214, 16.113], [1.869, 6.544, 15.844], [6.058, 9.728, 17.339], [6.345, 5.94, 19.952], [4.633, 9.898, 13.888], [7.125, 1.218, 15.179], [7.129, 0.684, 13.226], [0.928, 0.828, 21.675], [7.164, 1.052, 17.516], [4.782, 2.59, 17.176], [6.987, 9.352, 15.346], [4.15, 7.439, 13.634], [8.162, 6.366, 16.14], [5.088, 0.545, 15.802], [0.714, 2.613, 16.62], [2.562, 9.482, 15.072], [0.106, 4.658, 17.618], [7.188, 3.663, 17.492], [1.966, 7.753, 14.141], [7.123, 5.763, 17.893], [10.226, 6.642, 12.115], [1.176, 9.544, 19.766], [7.687, 7.447, 14.255], [4.299, 0.366, 18.32], [2.25, 9.49, 17.412], [2.768, 5.703, 17.743], [10.27, 6.48, 16.346]]}, "run_times": ["melt and quench of 2 cells with the learned potential PET-MAD, 64 runs (174 atoms): 2,757 to 5,370 s each on 4 vCPUs (AMD EPYC, Intel Xeon).", "r²SCAN relaxation, 128 runs (174 atoms): 119 to 1,285 s each on 16 vCPUs (AMD EPYC, Intel Xeon).", "HSE06 single point, 3 runs (174 atoms): 583 to 1,109 s each on 16 vCPUs (AMD EPYC, Intel Xeon)."]}